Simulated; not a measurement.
{"formula": "Zr5Fe4Ag", "space_group": "P4/mmm", "property": "orbital make-up of the electronic states", "method": {"name": "r²SCAN, with Löwdin's projections of the states", "program": "our DFT code", "known_error": "In our tests on 61 crystals, our DFT code and VASP agreed within 0.05 eV on a centre and 1 point on a share nine times in ten, but another choice of orbitals often changes a share by 10 to 60% of itself, and typically moves a centre by 0.1 eV, or by 0.3 for an early metal's d and 0.7 for a metal's p."}, "notes": ["Our DFT code projects the states on free atoms' orbitals, made orthogonal by Löwdin's method, and our own script averages over energy, so counts and shares are approximate.", "A shell's centre is the mean energy of the middle 80% of its filled states, over all its element's atoms, and its marks are the means around their 10% and 90% points. Its count includes its share of the bonds, so a formally empty shell has one too.", "Energies are from the Fermi level, and states are counted down to −12 eV, or −17 for Zr 4d. A shell may have gaps between its marks, so its centre is a mean and needn't be a level. Weight in a distant band can pull a mark far out, and the centre too.", "Densities of states are of both spins, and are converged to about 5%, except beside narrow peaks and in dips. Those at the Fermi level are averaged over about 0.1 eV, so beside a steep edge they take in its tail.", "The rest of the states lies in shells that aren't named, such as most elements' outer s, or in no orbital, as between the atoms. Most metals' empty p shells aren't projected on, so their neighbours' counts and shares take in part of that weight.", "The remaining notes are on the crystal's structure and ground state.", "r²SCAN puts the magnetic metals Cr, Fe and Co too low in energy beside many of their compounds, so one that has been made can seem unstable, most of all where that element is among its competing phases.", "r²SCAN can give a metal moments that are too large, or that the real one lacks, and can choose the wrong order."], "caution": "The crystal's structure or ground state is in some doubt; see the notes after the results.", "structure": {"cell": {"a": 3.205, "c": 16.629}, "sites": [["Zr", "1a", 0, 0, 0], ["Zr", "2g", 0, 0, 0.189], ["Zr", "2g", 0, 0, 0.3785], ["Fe", "2h", 0.5, 0.5, 0.0949], ["Fe", "2h", 0.5, 0.5, 0.2873], ["Ag", "1d", 0.5, 0.5, 0.5]], "relaxed_in": "r²SCAN", "starting_structure": "a guess, made by putting other elements into a known structure and scaling its cell"}, "values": {"filled_shells": {"Zr 4d": {"electrons_per_atom": 3.2, "centre_eV": -2.06, "lower_mark_eV": -3.9, "upper_mark_eV": -0.5}, "Fe 3d": {"electrons_per_atom": 6.9, "centre_eV": -1.66, "lower_mark_eV": -3.0, "upper_mark_eV": -0.5}, "Ag 4d": {"electrons_per_atom": 9.7, "centre_eV": -5.39, "lower_mark_eV": -5.9, "upper_mark_eV": -4.4}}, "states_at_the_fermi_level_per_eV_per_atom": 0.54, "mean_states_per_eV_per_atom_in_ranges_from_the_fermi_level": {"−1.5 to 0 eV": 1.35, "−0.3 to 0 eV": 0.77, "0 to 0.3 eV": 0.54, "0 to 1.5 eV": 0.74}, "shares_at_the_fermi_level_percent": {"Zr 4d": 45, "Fe 3d": 33, "Ag 4d": 1, "the rest": 21}, "states_at_the_fermi_level_per_eV_per_atom_of_its_element": {"Zr 4d": 0.48, "Fe 3d": 0.45, "Ag 4d": 0.053}}, "ground_state": {"method": "r²SCAN", "program": "our DFT code", "energy_above_hull_meV_per_atom": 111, "magnetic_order": "antiferromagnetic", "kind_of_order_is_decided_in_this_method": false}, "notes_on_the_results": {"notes": ["Within 1.5 eV of the Fermi level the density of states, per eV and atom and averaged over about 0.1 eV, is highest (1.98) at −1.05 eV. Within 1.5 eV of the Fermi level it is lowest (0.49) at +0.10 eV.", "The remaining notes are on the crystal's structure and ground state.", "The magnetic order is undecided, since the lowest states are too close to rank with confidence."]}, "run_times": {"this_property": ["Our DFT code, r²SCAN single point with density of states (10 atoms, 363 k-points, 1,600-point k-mesh for the density of states, spin-polarised): 72 s on 16 vCPUs (AMD EPYC)."]}}